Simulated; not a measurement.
{"material": "amorphous SiO₂/largely crystalline HfO₂ with an oxide layer of 75% Lu and 25% Ba", "family": "dipole layers between amorphous silica and largely crystalline hafnia", "design": {"dopant": "Lu", "codopant": "Ba", "share": 25}, "added_cations_1e14_per_cm2": {"Ba": 1.81, "Lu": 5.44}, "method": "Learned potentials made this structure. NEP89 quenched the two films, and PET-MAD relaxed them, and then, with every mass set to 25 u, melted the middle of the stack at 5000 K, held it at 3200 K for 4.5 ps, cooled it to 1400 K in 9 ps and then to 100 K, and relaxed it. r²SCAN at 500 eV (PAW, Γ point, dipole correction) then relaxed it for up to 12 steps, towards 0.12 eV/Å. Atoms tagged 0 stayed where the potentials put them, and those tagged 2 moved as one body. The undoped stacks' and crystalline oxides' values were calculated beforehand in the DFT code, with the same PAW files. A threshold shift is the vacuum step of a blank, which is the same stack with a layer of HfO₂, less this stack's.", "check_against_measurements": "This method missed its check: for six elements, differences between mean shifts were 0.32 V off, where 0.25 was allowed and predicting no change gives 0.44. That supports a large change's direction, and not its size. The other quantities are unchecked. No measured shift was compared for Ba. No measured shift was compared for Lu.", "limits": "There is no silicon channel, gate metal or fixed charge, and the layer was put at the interface by hand. The potentials have no explicit long-range electrostatics. PET-MAD's energies favour large dipoles more than r²SCAN's do, so it probably exaggerates differences between layers. The slab's free faces can set its gap. The melt's height is fixed by an assumed volume for each oxide, which the added thickness mostly repeats.", "note": "This is one small glass. Its step scatters from glass to glass by 0.6 to 1.2 V, depending on the layer, so only the mean of many is a prediction. A state's shares are as the DFT code divides it among the atoms, and another division would give other shares.", "zero_of_the_shifts": "The blank only adds HfO₂ to HfO₂, which should shift nothing, yet its vacuum step lies 0.26 ± 0.05 V from that of the stack with no layer, for an unknown cause. So the zero of these shifts is unsure by about that much, and those from the blank were mostly more negative than the measured ones.", "threshold_shift_of_all_cells_V": {"mean": -0.548, "standard_error": 0.073, "cells": 128, "mean_from_the_stack_with_no_layer": -0.284}, "r2SCAN": {"vacuum_step_hafnia_less_silica_eV": 0.283, "slab_gap_eV": 2.746, "highest_filled_state_shares": {"Si": 0.0, "O": 0.95, "Hf": 0.04, "Ba": 0.0, "Lu": 0.01}, "lowest_empty_state_shares": {"Si": 0.5, "O": 0.5, "Hf": 0.0, "Ba": 0.0, "Lu": 0.0}, "threshold_shift_V": -1.687, "largest_force_left_eV_per_angstrom": 0.1, "dopants": {"Ba": {"effective_coordination_number": 6.85, "oxygen_bond_angstrom": 2.763, "share_of_its_oxygens_on_Si": 0.13, "share_of_its_oxygens_on_Hf": 0.8}, "Lu": {"effective_coordination_number": 5.1, "oxygen_bond_angstrom": 2.192, "share_of_its_oxygens_on_Si": 0.36, "share_of_its_oxygens_on_Hf": 0.6}}, "Si_O_Si_bridges": 43, "oxygens_on_one_Si": 9, "O_O_bonds": 0}, "structure_from_the_learned_potentials": {"cell_angstrom": [10.5, 10.5, 29.0], "elements": "Si O Si O O Si Si O Si O O O O Si O Si O O O O Si O Si O O Si Si Si O O O O Si O O Si O O O Si O O O Si O Si O O O O O O O Si Si O O O O O O O Si Si Si O Si O O Si O O O Hf O O O Hf Hf O Hf O O O O O O O O O O Hf O O O Hf O O O Hf O O O O O Hf O O O Hf O Hf O Hf Hf O Hf O O O O O Hf Hf O Hf Hf O O O Hf O Hf Hf O O Hf O O O Hf O Hf Hf Ba O Lu O O O Lu Lu O O O Lu O O Ba O Lu O Lu", "tags": "0000110001101111111110100001111010101101010011010100110011100000000011001221112122121221222111111121221122212212212212111222111122122112212221111111111111111111111", "positions_angstrom": [[4.75, 7.036, 8.58], [2.42, 5.132, 5.834], [0.911, 1.338, 6.099], [9.968, 1.146, 5.33], [3.722, 9.724, 14.852], [7.192, 5.52, 9.177], [4.015, 5.354, 6.212], [6.361, 6.863, 8.79], [9.177, 10.267, 5.763], [10.262, 7.987, 9.867], [4.876, 1.105, 12.384], [8.077, 5.046, 7.932], [0.248, 2.538, 12.708], [3.962, 1.16, 11.114], [6.076, 4.392, 9.479], [9.614, 8.46, 11.302], [1.024, 3.908, 10.499], [9.165, 7.179, 12.212], [4.701, 2.125, 9.87], [2.091, 8.832, 9.309], [1.899, 4.679, 9.36], [4.184, 5.686, 7.82], [3.262, 8.84, 10.432], [8.884, 2.545, 8.044], [4.571, 6.675, 5.423], [6.017, 2.934, 6.186], [1.333, 4.062, 6.427], [4.816, 3.807, 10.252], [10.439, 9.417, 12.325], [4.444, 5.801, 13.719], [3.998, 10.305, 10.179], [9.097, 10.41, 7.403], [9.795, 3.529, 13.71], [2.568, 8.235, 5.443], [2.506, 1.856, 11.381], [8.727, 3.839, 7.071], [8.243, 9.229, 10.799], [6.899, 0.839, 9.734], [7.56, 3.459, 5.982], [8.313, 5.822, 12.009], [10.188, 4.301, 6.434], [3.418, 4.506, 9.933], [1.618, 2.688, 5.593], [0.97, 7.788, 8.795], [1.474, 6.225, 9.035], [8.163, 0.333, 10.665], [4.386, 8.223, 7.519], [5.134, 3.951, 11.807], [6.209, 0.022, 7.438], [9.513, 0.822, 9.851], [0.701, 8.116, 7.261], [10.209, 9.089, 5.242], [9.081, 4.597, 12.719], [1.571, 3.147, 11.874], [6.171, 10.5, 5.808], [0.667, 1.459, 7.698], [8.206, 5.631, 10.404], [2.243, 4.167, 12.868], [4.181, 7.54, 10.009], [5.818, 1.536, 5.347], [7.659, 10.104, 5.233], [1.819, 3.884, 7.949], [4.148, 8.184, 5.897], [5.887, 1.155, 8.548], [1.2, 8.951, 5.957], [4.926, 4.071, 5.794], [9.696, 1.158, 8.289], [5.078, 9.391, 5.307], [6.213, 3.816, 14.048], [5.595, 4.938, 13.068], [1.77, 10.483, 5.968], [5.759, 2.565, 7.757], [1.559, 7.845, 20.157], [4.294, 2.455, 23.343], [0.294, 9.458, 21.755], [6.716, 4.485, 20.115], [1.48, 4.089, 20.106], [2.202, 9.652, 19.113], [6.96, 7.705, 22.24], [2.209, 8.141, 17.621], [4.296, 5.954, 23.342], [3.151, 0.706, 23.765], [5.906, 1.624, 17.886], [5.593, 7.703, 23.712], [3.0, 5.83, 18.948], [0.296, 5.957, 21.754], [5.544, 9.457, 21.756], [2.293, 0.232, 17.382], [0.341, 4.205, 23.709], [8.07, 2.455, 21.951], [8.072, 5.955, 21.949], [2.647, 3.981, 17.844], [7.14, 7.723, 20.136], [9.601, 7.13, 19.21], [4.076, 0.107, 19.485], [4.842, 5.577, 19.856], [1.015, 2.607, 17.842], [9.291, 0.829, 19.978], [8.4, 4.205, 23.762], [0.86, 6.006, 19.539], [5.541, 2.456, 21.756], [3.152, 7.706, 23.764], [1.668, 7.469, 14.537], [4.392, 7.737, 19.617], [0.291, 2.454, 21.752], [9.546, 2.454, 23.339], [3.15, 4.206, 23.767], [5.053, 9.044, 17.469], [5.592, 4.204, 23.712], [9.548, 9.454, 23.343], [6.587, 0.566, 20.208], [9.545, 5.954, 23.34], [0.344, 0.706, 23.712], [7.978, 5.801, 19.105], [1.709, 4.205, 22.239], [2.822, 9.456, 21.952], [0.433, 0.664, 16.748], [5.544, 5.954, 21.755], [7.713, 9.489, 18.354], [9.464, 4.256, 19.313], [9.264, 1.889, 17.268], [8.402, 0.707, 23.767], [4.296, 9.455, 23.341], [6.959, 0.705, 22.241], [5.822, 6.067, 18.23], [9.163, 9.401, 19.702], [2.218, 9.223, 13.852], [4.221, 3.652, 19.245], [2.819, 2.456, 21.954], [2.823, 5.954, 21.952], [5.106, 1.81, 19.655], [5.592, 0.707, 23.714], [1.708, 0.704, 22.237], [3.907, 7.266, 17.58], [0.881, 5.338, 17.591], [8.071, 9.456, 21.959], [1.711, 7.705, 22.238], [1.49, 0.819, 20.102], [8.402, 7.702, 23.766], [0.343, 7.706, 23.711], [6.958, 4.205, 22.238], [8.28, 5.439, 17.185], [5.803, 9.212, 19.394], [0.019, 2.383, 19.701], [5.867, 4.012, 16.522], [6.229, 0.968, 15.334], [6.524, 1.81, 13.485], [6.806, 5.925, 12.572], [9.289, 10.219, 15.673], [3.464, 5.491, 16.463], [4.267, 0.53, 16.422], [9.761, 0.494, 13.638], [8.778, 2.409, 14.301], [0.095, 4.257, 14.921], [1.098, 0.268, 14.77], [7.636, 0.574, 16.882], [3.562, 2.702, 16.649], [0.076, 9.727, 18.239], [10.251, 7.611, 16.423], [8.062, 0.938, 12.147], [9.827, 3.983, 16.984], [2.831, 8.835, 11.962], [2.533, 5.517, 14.453]]}, "structure_after_r2SCAN": {"cell_angstrom": [10.5, 10.5, 29.0], "elements": "Si O Si O O Si Si O Si O O O O Si O Si O O O O Si O Si O O Si Si Si O O O O Si O O Si O O O Si O O O Si O Si O O O O O O O Si Si O O O O O O O Si Si Si O Si O O Si O O O Hf O O O Hf Hf O Hf O O O O O O O O O O Hf O O O Hf O O O Hf O O O O O Hf O O O Hf O Hf O Hf Hf O Hf O O O O O Hf Hf O Hf Hf O O O Hf O Hf Hf O O Hf O O O Hf O Hf Hf Ba O Lu O O O Lu Lu O O O Lu O O Ba O Lu O Lu", "tags": "0000110001101111111110100001111010101101010011010100110011100000000011001221112122121221222111111121221122212212212212111222111122122112212221111111111111111111111", "positions_angstrom": [[4.75, 7.036, 8.58], [2.42, 5.132, 5.834], [0.911, 1.338, 6.099], [9.968, 1.146, 5.33], [3.749, 9.451, 14.575], [7.182, 5.513, 9.167], [4.015, 5.354, 6.212], [6.361, 6.863, 8.79], [9.177, 10.267, 5.763], [10.261, 7.968, 9.853], [4.694, 0.972, 12.279], [8.077, 5.046, 7.932], [0.251, 2.463, 12.558], [3.886, 1.083, 10.948], [6.056, 4.396, 9.443], [9.59, 8.418, 11.282], [0.982, 3.898, 10.428], [9.156, 7.125, 12.182], [4.708, 2.095, 9.806], [2.096, 8.857, 9.202], [1.904, 4.684, 9.35], [4.184, 5.686, 7.82], [3.276, 8.858, 10.301], [8.884, 2.545, 8.044], [4.571, 6.675, 5.423], [6.017, 2.934, 6.186], [1.333, 4.062, 6.427], [4.818, 3.771, 10.218], [10.43, 9.374, 12.274], [4.472, 5.634, 13.652], [4.063, 10.275, 9.96], [9.097, 10.41, 7.403], [9.941, 3.509, 13.597], [2.568, 8.235, 5.443], [2.397, 1.715, 11.082], [8.727, 3.839, 7.071], [8.23, 9.21, 10.782], [6.922, 0.833, 9.717], [7.56, 3.459, 5.982], [8.325, 5.752, 11.974], [10.188, 4.301, 6.434], [3.418, 4.476, 9.922], [1.618, 2.688, 5.593], [0.97, 7.788, 8.795], [1.497, 6.234, 9.031], [8.177, 0.317, 10.642], [4.386, 8.223, 7.519], [5.2, 3.816, 11.756], [6.209, 0.022, 7.438], [9.533, 0.801, 9.846], [0.701, 8.116, 7.261], [10.209, 9.089, 5.242], [9.093, 4.498, 12.63], [1.567, 3.011, 11.703], [6.171, 10.5, 5.808], [0.667, 1.459, 7.698], [8.22, 5.601, 10.369], [2.403, 3.917, 12.667], [4.154, 7.511, 9.992], [5.818, 1.536, 5.347], [7.659, 10.104, 5.233], [1.819, 3.884, 7.949], [4.148, 8.184, 5.897], [5.887, 1.155, 8.548], [1.2, 8.951, 5.957], [4.926, 4.071, 5.794], [9.696, 1.158, 8.289], [5.078, 9.391, 5.307], [6.313, 3.637, 13.941], [5.649, 4.797, 13.034], [1.77, 10.483, 5.968], [5.759, 2.565, 7.757], [1.377, 7.345, 19.836], [4.136, 1.911, 23.022], [0.136, 8.915, 21.433], [6.581, 3.966, 19.768], [1.374, 3.544, 19.777], [2.23, 9.089, 18.855], [6.802, 7.161, 21.919], [2.163, 7.687, 17.273], [4.138, 5.41, 23.02], [2.993, 0.162, 23.443], [5.863, 1.176, 17.631], [5.435, 7.16, 23.391], [2.888, 5.369, 18.655], [0.138, 5.413, 21.433], [5.386, 8.914, 21.435], [2.313, -0.261, 17.131], [0.183, 3.661, 23.388], [7.912, 1.911, 21.63], [7.914, 5.412, 21.628], [2.573, 3.546, 17.546], [6.813, 7.037, 19.83], [9.459, 6.631, 18.952], [4.024, -0.347, 19.182], [4.722, 5.153, 19.532], [0.975, 2.168, 17.481], [9.206, 0.322, 19.792], [8.242, 3.662, 23.441], [0.71, 5.468, 19.245], [5.383, 1.913, 21.434], [2.994, 7.162, 23.442], [1.624, 7.284, 14.264], [4.168, 7.379, 19.256], [0.133, 1.91, 21.43], [9.388, 1.91, 23.018], [2.992, 3.662, 23.446], [5.063, 8.608, 17.167], [5.434, 3.66, 23.391], [9.39, 8.91, 23.021], [6.478, 0.082, 19.901], [9.387, 5.41, 23.018], [0.186, 0.162, 23.39], [7.862, 5.32, 18.829], [1.551, 3.662, 21.917], [2.664, 8.912, 21.631], [0.496, 0.289, 16.596], [5.386, 5.411, 21.434], [7.726, 8.96, 18.221], [9.386, 3.814, 19.039], [9.223, 1.448, 17.359], [8.244, 0.163, 23.446], [4.138, 8.912, 23.02], [6.801, 0.162, 21.92], [5.663, 5.632, 17.881], [9.328, 8.934, 19.477], [2.155, 9.074, 13.684], [4.141, 3.208, 18.933], [2.661, 1.912, 21.632], [2.665, 5.41, 21.631], [5.005, 1.361, 19.38], [5.434, 0.163, 23.392], [1.55, 0.161, 21.916], [3.871, 6.835, 17.251], [0.756, 4.874, 17.311], [7.913, 8.912, 21.637], [1.553, 7.162, 21.917], [1.38, 0.25, 19.776], [8.244, 7.159, 23.445], [0.185, 7.163, 23.389], [6.8, 3.662, 21.917], [8.194, 4.954, 16.904], [5.766, 8.73, 19.116], [-0.14, 1.909, 19.353], [5.823, 3.533, 16.395], [6.342, 0.678, 15.12], [6.366, 1.616, 13.324], [6.827, 5.83, 12.544], [9.288, 9.971, 15.495], [3.356, 5.043, 16.188], [4.27, 0.136, 16.224], [9.727, 0.419, 13.639], [9.108, 2.441, 14.504], [0.311, 4.354, 14.662], [1.115, 0.138, 14.604], [7.636, 0.124, 16.812], [3.53, 2.245, 16.393], [0.077, 9.238, 17.946], [10.184, 7.148, 16.171], [8.068, 0.947, 12.12], [9.729, 3.517, 16.635], [2.793, 8.922, 11.792], [2.47, 5.309, 14.251]]}, "run_times": ["melt and quench of 2 cells with the learned potential PET-MAD, 64 runs (163 atoms): 1,997 to 6,034 s each on 4 vCPUs (AMD EPYC, Intel Xeon).", "r²SCAN relaxation, 128 runs (163 atoms): 150 to 2,032 s each on 16 vCPUs (AMD EPYC, Intel Xeon).", "HSE06 single point, 4 runs (163 atoms): 460 to 1,134 s each on 16 vCPUs (AMD EPYC, Intel Xeon)."]}